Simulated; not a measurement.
{"material": "amorphous SiO₂/largely crystalline HfO₂ with an oxide layer of 75% B and 25% Zr", "family": "dipole layers between amorphous silica and largely crystalline hafnia", "design": {"dopant": "B", "codopant": "Zr", "share": 25}, "added_cations_1e14_per_cm2": {"B": 5.44, "Zr": 1.81}, "method": "Learned potentials made this structure. NEP89 quenched the two films, and PET-MAD relaxed them, and then, with every mass set to 25 u, melted the middle of the stack at 5000 K, held it at 3200 K for 4.5 ps, cooled it to 1400 K in 9 ps and then to 100 K, and relaxed it. r²SCAN at 500 eV (PAW, Γ point, dipole correction) then relaxed it for up to 12 steps, towards 0.12 eV/Å. Atoms tagged 0 stayed where the potentials put them, and those tagged 2 moved as one body. The undoped stacks' and crystalline oxides' values were calculated beforehand in the DFT code, with the same PAW files. A threshold shift is the vacuum step of a blank, which is the same stack with a layer of HfO₂, less this stack's.", "check_against_measurements": "This method missed its check: for six elements, differences between mean shifts were 0.32 V off, where 0.25 was allowed and predicting no change gives 0.44. That supports a large change's direction, and not its size. The other quantities are unchecked. No measured shift was compared for B. No measured shift was compared for Zr.", "limits": "There is no silicon channel, gate metal or fixed charge, and the layer was put at the interface by hand. The potentials have no explicit long-range electrostatics. PET-MAD's energies favour large dipoles more than r²SCAN's do, so it probably exaggerates differences between layers. The slab's free faces can set its gap. The melt's height is fixed by an assumed volume for each oxide, which the added thickness mostly repeats.", "note": "This is one small glass. Its step scatters from glass to glass by 0.6 to 1.2 V, depending on the layer, so only the mean of many is a prediction. A state's shares are as the DFT code divides it among the atoms, and another division would give other shares.", "zero_of_the_shifts": "The blank only adds HfO₂ to HfO₂, which should shift nothing, yet its vacuum step lies 0.26 ± 0.05 V from that of the stack with no layer, for an unknown cause. So the zero of these shifts is unsure by about that much, and those from the blank were mostly more negative than the measured ones. This layer's mean shift is negative from the blank and positive from the stack with no layer, so the calculation doesn't show which way it moves a threshold.", "threshold_shift_of_all_cells_V": {"mean": -0.006, "standard_error": 0.083, "cells": 126, "mean_from_the_stack_with_no_layer": 0.252}, "r2SCAN": {"vacuum_step_hafnia_less_silica_eV": -2.208, "slab_gap_eV": 3.974, "highest_filled_state_shares": {"Si": 0.01, "O": 0.96, "Hf": 0.03, "Zr": 0.0, "B": 0.0}, "lowest_empty_state_shares": {"Si": 0.0, "O": 0.38, "Hf": 0.61, "Zr": 0.01, "B": 0.0}, "threshold_shift_V": 0.967, "largest_force_left_eV_per_angstrom": 0.095, "dopants": {"B": {"effective_coordination_number": 2.95, "oxygen_bond_angstrom": 1.367, "share_of_its_oxygens_on_Si": 0.12, "share_of_its_oxygens_on_Hf": 0.75}, "Zr": {"effective_coordination_number": 4.28, "oxygen_bond_angstrom": 2.008, "share_of_its_oxygens_on_Si": 0.12, "share_of_its_oxygens_on_Hf": 0.62}}, "Si_O_Si_bridges": 43, "oxygens_on_one_Si": 10, "O_O_bonds": 0}, "structure_from_the_learned_potentials": {"cell_angstrom": [10.5, 10.5, 29.0], "elements": "Si Si O O O O Si Si O Si Si Si O O Si O O O O O Si Si Si O Si Si O O Si Si O Si O O O O O Si Si O O O O O O O O O O O Si O Si O O O Si O O O Si O O O O O O O O Si Si O O O O O Hf Hf Hf O O O Hf O O O O O Hf O Hf O Hf O O O O Hf O O Hf O Hf Hf Hf O O Hf Hf O Hf O O O O O Hf O O O O O Hf Hf Hf O Hf O Hf O O O O O O Hf O O O O O Hf O Hf O O Zr O O O O O B O B O O B Zr O B B O B O", "tags": "111011101000100000101010100111110001000011100110010010100101111001100101112111111212122221212121122212221112112222121112212121122211112222221121111111111111111111111", "positions_angstrom": [[0.269, 0.63, 11.1], [8.23, 0.981, 9.364], [1.977, 5.881, 9.819], [2.651, 1.291, 7.367], [0.533, 10.071, 12.293], [6.268, 8.221, 13.682], [1.152, 8.585, 12.113], [8.625, 1.405, 6.257], [5.566, 1.428, 15.389], [2.862, 2.906, 7.297], [1.826, 6.92, 8.65], [10.411, 3.842, 6.208], [1.723, 7.991, 13.487], [6.499, 3.457, 7.53], [7.624, 4.631, 7.575], [4.256, 3.054, 6.376], [7.015, 5.874, 6.751], [8.949, 10.359, 5.835], [6.89, 5.968, 14.887], [7.37, 8.236, 5.709], [7.296, 9.456, 13.719], [3.783, 0.12, 7.404], [2.789, 4.488, 10.044], [3.461, 9.398, 6.373], [6.677, 6.665, 13.449], [7.291, 8.768, 8.915], [8.755, 1.414, 7.9], [5.419, 6.005, 12.688], [0.364, 3.621, 11.858], [7.984, 3.947, 10.468], [7.434, 2.308, 14.137], [5.187, 4.626, 11.866], [2.096, 7.242, 5.504], [6.136, 8.044, 8.025], [7.091, 1.838, 5.771], [3.294, 1.67, 14.642], [9.135, 4.276, 7.12], [0.604, 6.722, 5.991], [6.324, 7.329, 6.562], [3.176, 3.6, 8.756], [0.049, 6.968, 15.468], [0.114, 2.017, 11.88], [7.817, 2.367, 10.077], [7.843, 4.937, 9.138], [9.776, 2.42, 5.625], [7.787, 8.026, 10.284], [1.474, 8.496, 8.961], [1.421, 3.504, 6.79], [3.222, 7.095, 7.827], [9.453, 4.209, 11.196], [3.409, 7.758, 6.349], [8.639, 8.682, 7.956], [8.682, 7.914, 11.654], [4.869, 7.239, 5.84], [2.493, 8.792, 11.171], [10.0, 7.893, 5.726], [8.78, 8.806, 6.308], [1.534, 0.46, 10.055], [7.026, 10.352, 9.163], [6.693, 4.18, 11.433], [2.191, 8.739, 18.717], [10.321, 7.75, 11.53], [1.706, 3.689, 10.918], [5.224, 0.85, 7.18], [3.758, 9.966, 8.865], [0.903, 4.208, 13.281], [4.24, 4.927, 10.589], [0.204, 5.249, 5.371], [0.657, 6.54, 7.608], [2.385, 9.598, 9.74], [5.748, 2.313, 6.658], [9.426, 0.315, 10.237], [4.459, 4.243, 15.414], [6.122, 2.5, 20.007], [7.768, 2.508, 23.624], [9.255, 8.631, 17.663], [0.221, 4.759, 15.445], [4.519, 3.993, 19.58], [5.194, 7.66, 19.325], [5.653, 8.792, 17.36], [1.718, 8.373, 17.224], [2.518, 6.013, 23.618], [9.614, 8.01, 19.598], [10.21, 2.511, 23.567], [0.776, 0.846, 17.952], [7.77, 6.007, 23.619], [2.512, 9.512, 23.621], [10.164, 7.764, 21.61], [8.915, 7.76, 23.197], [0.764, 10.113, 15.33], [6.328, 9.508, 22.096], [0.732, 2.603, 19.988], [8.916, 0.757, 23.199], [2.97, 7.303, 19.222], [7.441, 4.255, 21.807], [5.001, 6.613, 17.376], [8.836, 2.896, 19.256], [3.662, 0.759, 23.197], [4.914, 0.758, 21.612], [7.443, 0.756, 21.811], [3.001, 3.703, 14.273], [4.915, 7.757, 21.61], [3.662, 7.761, 23.194], [3.664, 4.26, 23.198], [9.938, 1.079, 19.35], [6.056, 9.487, 19.928], [5.66, 5.887, 20.001], [1.079, 6.013, 22.091], [7.359, 9.711, 18.232], [7.463, 5.304, 17.875], [6.328, 6.007, 22.096], [7.442, 7.76, 21.809], [4.914, 4.259, 21.614], [10.166, 0.759, 21.611], [0.927, 9.093, 19.72], [10.211, 6.012, 23.564], [5.962, 5.009, 16.367], [8.488, 0.874, 17.837], [3.491, 2.309, 19.601], [2.192, 7.764, 21.802], [2.193, 0.763, 21.805], [3.466, 9.65, 19.085], [6.327, 2.505, 22.097], [7.158, 2.539, 18.148], [1.076, 9.513, 22.092], [0.042, 4.627, 17.432], [4.623, 0.77, 19.478], [10.206, 9.513, 23.566], [1.079, 2.512, 22.094], [2.517, 2.512, 23.622], [7.339, 3.331, 16.252], [8.111, 9.443, 15.142], [7.379, 7.536, 18.916], [5.427, 3.68, 17.882], [4.953, 9.508, 23.564], [8.915, 4.257, 23.194], [4.959, 2.508, 23.57], [4.961, 6.012, 23.57], [7.764, 9.509, 23.629], [2.193, 4.262, 21.807], [2.859, 4.963, 18.987], [10.311, 4.29, 19.328], [10.165, 4.258, 21.608], [2.19, 7.464, 15.298], [8.388, 9.261, 12.535], [8.755, 9.772, 19.861], [9.877, 8.816, 15.809], [8.05, 6.684, 12.535], [0.995, 6.123, 19.86], [3.648, 0.898, 16.784], [9.083, 3.893, 14.767], [1.344, 3.027, 15.619], [4.226, 1.304, 15.605], [4.094, 7.996, 15.647], [7.84, 6.207, 18.741], [6.449, 0.306, 13.51], [4.273, 3.624, 12.742], [7.983, 3.187, 15.034], [1.682, 1.151, 16.224], [2.2, 5.526, 15.132], [2.28, 6.09, 19.324], [6.442, 1.388, 14.338], [6.061, 0.821, 18.084], [4.93, 7.84, 16.678], [8.965, 6.008, 19.559]]}, "structure_after_r2SCAN": {"cell_angstrom": [10.5, 10.5, 29.0], "elements": "Si Si O O O O Si Si O Si Si Si O O Si O O O O O Si Si Si O Si Si O O Si Si O Si O O O O O Si Si O O O O O O O O O O O Si O Si O O O Si O O O Si O O O O O O O O Si Si O O O O O Hf Hf Hf O O O Hf O O O O O Hf O Hf O Hf O O O O Hf O O Hf O Hf Hf Hf O O Hf Hf O Hf O O O O O Hf O O O O O Hf Hf Hf O Hf O Hf O O O O O O Hf O O O O O Hf O Hf O O Zr O O O O O B O B O O B Zr O B B O B O", "tags": "111011101000100000101010100111110001000011100110010010100101111001100101112111111212122221212121122212221112112222121112212121122211112222221121111111111111111111111", "positions_angstrom": [[0.259, 0.618, 11.08], [8.223, 0.976, 9.355], [1.964, 5.89, 9.826], [2.651, 1.291, 7.367], [0.506, 10.053, 12.27], [6.191, 8.207, 13.651], [1.105, 8.564, 12.058], [8.625, 1.405, 6.257], [5.444, 1.417, 15.378], [2.862, 2.906, 7.297], [1.826, 6.92, 8.65], [10.411, 3.842, 6.208], [1.645, 7.913, 13.414], [6.499, 3.457, 7.53], [7.624, 4.631, 7.575], [4.256, 3.054, 6.376], [7.015, 5.874, 6.751], [8.949, 10.359, 5.835], [6.814, 5.99, 14.89], [7.37, 8.236, 5.709], [7.191, 9.463, 13.698], [3.783, 0.12, 7.404], [2.76, 4.488, 10.033], [3.461, 9.398, 6.373], [6.622, 6.66, 13.434], [7.291, 8.768, 8.915], [8.755, 1.414, 7.9], [5.382, 5.966, 12.685], [0.316, 3.605, 11.817], [7.945, 3.933, 10.453], [7.3, 2.283, 14.097], [5.147, 4.592, 11.859], [2.096, 7.242, 5.504], [6.136, 8.044, 8.025], [7.091, 1.838, 5.771], [3.178, 1.682, 14.639], [9.135, 4.276, 7.12], [0.604, 6.722, 5.991], [6.324, 7.329, 6.562], [3.176, 3.6, 8.756], [-0.118, 6.961, 15.376], [0.099, 2.002, 11.868], [7.792, 2.356, 10.066], [7.843, 4.937, 9.138], [9.776, 2.42, 5.625], [7.744, 8.021, 10.289], [1.466, 8.5, 8.94], [1.421, 3.504, 6.79], [3.222, 7.095, 7.827], [9.409, 4.192, 11.183], [3.409, 7.758, 6.349], [8.639, 8.682, 7.956], [8.628, 7.917, 11.654], [4.869, 7.239, 5.84], [2.466, 8.776, 11.15], [10.0, 7.893, 5.726], [8.78, 8.806, 6.308], [1.531, 0.458, 10.051], [7.026, 10.352, 9.163], [6.649, 4.153, 11.415], [1.951, 8.722, 18.652], [10.256, 7.75, 11.495], [1.664, 3.688, 10.89], [5.224, 0.85, 7.18], [3.758, 9.966, 8.865], [0.836, 4.198, 13.245], [4.198, 4.925, 10.6], [0.204, 5.249, 5.371], [0.657, 6.54, 7.608], [2.379, 9.596, 9.725], [5.748, 2.313, 6.658], [9.418, 0.306, 10.222], [4.317, 4.285, 15.334], [5.875, 2.516, 19.919], [7.488, 2.506, 23.534], [9.053, 8.604, 17.59], [0.078, 4.752, 15.37], [4.275, 3.983, 19.472], [4.962, 7.664, 19.233], [5.469, 8.822, 17.26], [1.471, 8.342, 17.167], [2.238, 6.01, 23.527], [9.363, 7.994, 19.509], [9.929, 2.509, 23.476], [0.563, 0.814, 17.854], [7.49, 6.004, 23.528], [2.231, 9.51, 23.531], [9.883, 7.761, 21.52], [8.634, 7.758, 23.106], [0.674, 10.072, 15.266], [6.047, 9.506, 22.006], [0.491, 2.591, 19.898], [8.635, 0.755, 23.108], [2.733, 7.288, 19.14], [7.16, 4.252, 21.717], [4.809, 6.644, 17.29], [8.612, 2.885, 19.175], [3.381, 0.757, 23.106], [4.634, 0.756, 21.522], [7.163, 0.753, 21.72], [2.877, 3.692, 14.206], [4.634, 7.755, 21.519], [3.382, 7.758, 23.103], [3.384, 4.258, 23.108], [9.717, 1.063, 19.248], [5.805, 9.484, 19.837], [5.398, 5.889, 19.916], [0.798, 6.01, 22.0], [7.155, 9.714, 18.128], [7.21, 5.234, 17.902], [6.048, 6.004, 22.005], [7.162, 7.757, 21.718], [4.634, 4.256, 21.523], [9.885, 0.757, 21.52], [0.688, 9.083, 19.647], [9.93, 6.01, 23.473], [5.796, 5.037, 16.314], [8.291, 0.878, 17.74], [3.262, 2.301, 19.522], [1.912, 7.761, 21.712], [1.913, 0.76, 21.715], [3.228, 9.631, 18.998], [6.047, 2.503, 22.006], [6.943, 2.551, 18.063], [0.795, 9.51, 22.001], [-0.184, 4.625, 17.35], [4.391, 0.763, 19.358], [9.926, 9.51, 23.476], [0.798, 2.509, 22.003], [2.236, 2.51, 23.532], [7.182, 3.361, 16.182], [7.972, 9.494, 15.14], [7.145, 7.509, 18.858], [5.187, 3.661, 17.774], [4.672, 9.506, 23.474], [8.635, 4.254, 23.104], [4.678, 2.506, 23.48], [4.68, 6.01, 23.479], [7.483, 9.506, 23.539], [1.912, 4.259, 21.717], [2.602, 4.947, 18.884], [10.071, 4.276, 19.239], [9.884, 4.255, 21.518], [2.025, 7.444, 15.24], [8.323, 9.255, 12.552], [8.518, 9.764, 19.77], [9.749, 8.815, 15.762], [8.004, 6.68, 12.539], [0.752, 6.123, 19.769], [3.513, 0.918, 16.789], [8.942, 3.886, 14.696], [1.198, 3.02, 15.588], [4.106, 1.313, 15.606], [3.908, 8.032, 15.564], [7.6, 6.177, 18.723], [6.299, 0.281, 13.489], [4.218, 3.594, 12.731], [7.838, 3.189, 14.973], [1.544, 1.144, 16.164], [2.064, 5.513, 15.117], [2.034, 6.08, 19.229], [6.308, 1.366, 14.311], [5.88, 0.824, 18.026], [4.745, 7.871, 16.587], [8.735, 5.989, 19.521]]}, "run_times": ["melt and quench of 2 cells with the learned potential PET-MAD, 64 runs (165 atoms): 2,003 to 8,393 s each on 4 vCPUs (AMD EPYC, Intel Xeon).", "r²SCAN relaxation, 128 runs (165 atoms): 113 to 844 s each on 16 vCPUs (AMD EPYC, Intel Xeon).", "HSE06 single point, 4 runs (165 atoms): 447 to 680 s each on 16 vCPUs (AMD EPYC, Intel Xeon)."]}